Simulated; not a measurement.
{"formula": "NiIrO4", "space_group": "Cmmm", "property": "magnetic ordering temperature, exchange couplings and magnons", "method": {"name": "r²SCAN linear response, with a classical Monte Carlo", "program": "The DFT code and UppASD 6.0.2"}, "notes": ["The spins are turned slightly, with all the electrons free to relax, and the energy is mapped on E = −Σ J e·e over pairs of unit vectors, so a positive J favours parallel spins.", "The response leaves out the U with which the crystal was relaxed.", "The Curie–Weiss temperature is much rougher than an ordering temperature, and can have the wrong sign where couplings compete.", "A coupling's neighbours are the number of such pairs that an atom of its first site has, on average.", "An element's sites are numbered as they come in the structure.", "The values leave out spin–orbit coupling.", "The remaining notes are on the crystal's structure and ground state.", "r²SCAN+U can choose the wrong magnetic order, or give one to a crystal that really has none."], "caution": "Some of these results are doubtful; see the notes after them.", "structure": {"cell": {"a": 6.234, "b": 6.464, "c": 3.083}, "sites": [["Ni", "2a", 0, 0, 0], ["Ir", "2c", 0.5, 0, 0.5], ["O", "4h", 0.205, 0, 0.5], ["O", "4i", 0, 0.3095, 0]], "relaxed_in": "r²SCAN+U (U = 2.4 eV on Ni)", "starting_structure": "a calculated one from the Open Quantum Materials Database"}, "values": {"neel_temperature_K": 363, "mean_field_temperature_K": 506, "curie_weiss_temperature_K": 82, "model_keeps_the_order": true, "magnon_bandwidth_meV": 340, "fastest_magnon_speed_km_per_s": 58, "slowest_magnon_speed_km_per_s": 18, "mean_spins_with_what_they_induce_μB": {"Ni": 1.68, "Ir": 0.54}, "chief_couplings": [{"pair": "Ni–Ni", "distance_Å": 3.08, "neighbours": 2, "spins": "parallel", "J_meV": 24.6}, {"pair": "Ni–Ni", "distance_Å": 4.49, "neighbours": 4, "spins": "opposed", "J_meV": -2.0}, {"pair": "Ni–Ni", "distance_Å": 6.17, "neighbours": 2, "spins": "parallel", "J_meV": 2.2}, {"pair": "Ni–Ni", "distance_Å": 6.23, "neighbours": 2, "spins": "parallel", "J_meV": 7.0}, {"pair": "Ir–Ir", "distance_Å": 3.08, "neighbours": 2, "spins": "parallel", "J_meV": 1.3}, {"pair": "Ni–Ir", "distance_Å": 3.48, "neighbours": 4, "spins": "opposed", "J_meV": -18.2}, {"pair": "Ni–Ir", "distance_Å": 3.58, "neighbours": 4, "spins": "parallel", "J_meV": 2.7}, {"pair": "Ni–Ir", "distance_Å": 5.58, "neighbours": 4, "spins": "opposed", "J_meV": 1.3}]}, "ground_state": {"method": "r²SCAN+U", "program": "dft", "energy_above_hull_meV_per_atom": 0, "magnetic_order": "antiferromagnetic"}, "notes_on_the_results": {"notes": ["An oxide or a halide without a gap is often a false metal, whose couplings can be far from the real crystal's.", "In this calculation it is a metal. The moment on O2 (0.11 μB) counts as induced, and not as a spin. Induced moments are by Hirshfeld's partitioning.", "All of one atom's couplings add up to: Ni +158, Ir +85.1 meV. In such a sum each counts as positive where it favours this order. The model fades them out between 12 and 24 Å, and each sum is of the faded ones, though the chief couplings are given whole. In the model, parallel spins lie 74 meV per spin above this order, with the structure held.", "In the model this order is stable against every small turn, so no spiral, canting or other order lies lower.", "Pairs with the small moments of Ir carry 71% of the couplings. Such moments change their size as they turn, which the model leaves out, so the temperatures are rough.", "The magnons are from linear spin-wave theory without anisotropy. The higher magnons would be broadened by the electrons' spin flips.", "The response is on a k-mesh of 768 points, with a smearing of 0.1 eV.", "A metal's distant couplings converge slowly. In our test on 142 metals of up to 16 atoms, by the force theorem, a k-mesh 1.5 times as fine, with the couplings faded out by 36 Å, changed the mean-field temperature by a median 1%. It changed those stiffnesses and magnon speeds that we would give as values by a median 3%, and one in ten by over 14%, and it reversed the order's stability against small turns in 9 of the metals.", "The remaining notes are on the crystal's structure and ground state.", "The gap with spin–orbit coupling isn't given, since it didn't pass our checks.", "The crystal's relaxation began in space group P2/m with 6 atoms in the primitive cell, and ended within 0.03 Å of the higher symmetry of space group Cmmm.", "The crystal comes out as a metal with its U, which suits insulators: a U favours moments, and an order of charges or orbitals that would open a gap can be missed."]}, "run_times": {"this_property": ["r²SCAN single point (12 atoms, 108 k-points, spin-polarised, light settings): 20 s on 4 vCPUs (AMD EPYC).", "r²SCAN single point with exchange couplings (12 atoms, 768 k-points, spin-polarised): 19 min on 8 vCPUs (Intel Xeon).", "UppASD, classical Heisenberg Monte Carlo temperature scan with the model's ground state and spin waves (4 spins and 3,764 couplings per cell, supercells of some thousands of spins): 6.9 min on 4 vCPUs (AMD EPYC).", "Together these used 2.9 vCPU-hours."]}}